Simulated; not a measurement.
{"series": "Ions by the loss of Cl from CCl2Iₙ, in the gas", "what_changes": "the number of I ligands, n", "about": "These values are gathered from the members' own records, and the series may have further members that aren't given here. A pair of members is compared in the methods that have both. The methods disagree on it if two put it in opposite orders, each by more than any stated margin, and it's otherwise too close to tell if one is within that margin. Signs are counted likewise. A percentage is null where the mean size is within the margin. Agreement between methods doesn't show that they're right.", "quantities": [{"quantity": "the threshold at 0 K of dissociative attachment, with the electron on what is lost, in eV", "methods_and_checks": ["A threshold is the least energy that an electron has to bring for the parts at rest, with no barrier or resonance calculated, and a negative one means that the step gives out energy. Single points in PySCF, in a triple-zeta basis with diffuse functions (quadruple zeta for CCSD(T)), on ωB97X-D3(BJ) structures, with a shared spin–orbit shift and, unless the value is vertical, zero-point energy. A member may never have been made. Each ion has the lowest form that any start reached. Other isomers weren't searched for, and may lie lower. Thresholds of attachment aren't checked against measurements."], "members": [{"member": "e⁻ + CCl2 → CCl + Cl⁻", "ωB97M-V": -0.23, "PBE0-D3(BJ)": -0.16, "r²SCAN-D4": -0.22, "B2GP-PLYP-D3(BJ)": -0.3, "CCSD(T)": -0.26}, {"member": "e⁻ + CCl2I → CClI + Cl⁻", "ωB97M-V": -0.55, "PBE0-D3(BJ)": -0.3, "r²SCAN-D4": -0.42, "B2GP-PLYP-D3(BJ)": -0.48, "CCSD(T)": -0.63}, {"member": "e⁻ + CCl2I2 → CClI2 + Cl⁻", "ωB97M-V": -0.71, "PBE0-D3(BJ)": -0.79, "r²SCAN-D4": -0.93, "B2GP-PLYP-D3(BJ)": -0.72, "CCSD(T)": -0.71}], "agreement": {"margin": 0.05, "all methods": {"on_each_member's_sign": {"agree": 3, "disagree": 0}, "on_each_pair's_order": {"agree": 3, "disagree": 0}}, "PBE0-D3(BJ) against ωB97M-V": {"on_each_member's_sign": {"agree": 3, "disagree": 0}, "on_each_pair's_order": {"agree": 3, "disagree": 0}, "mean_difference": 0.08, "mean_absolute_difference_as_percent_of_the_mean_size": 26.8, "mean_absolute_difference_in_changes_between_members_as_percent_of_their_mean_size": 68.8}, "r²SCAN-D4 against ωB97M-V": {"on_each_member's_sign": {"agree": 3, "disagree": 0}, "on_each_pair's_order": {"agree": 3, "disagree": 0}, "mean_difference": -0.0267, "mean_absolute_difference_as_percent_of_the_mean_size": 24.2, "mean_absolute_difference_in_changes_between_members_as_percent_of_their_mean_size": 72.9}, "B2GP-PLYP-D3(BJ) against ωB97M-V": {"on_each_member's_sign": {"agree": 3, "disagree": 0}, "on_each_pair's_order": {"agree": 3, "disagree": 0}, "mean_difference": -0.00333, "mean_absolute_difference_as_percent_of_the_mean_size": 10.1, "mean_absolute_difference_in_changes_between_members_as_percent_of_their_mean_size": 29.2}, "CCSD(T) against ωB97M-V": {"on_each_member's_sign": {"agree": 3, "disagree": 0}, "on_each_pair's_order": {"agree": 3, "disagree": 0}, "mean_difference": -0.0367, "mean_absolute_difference_as_percent_of_the_mean_size": 7.4, "mean_absolute_difference_in_changes_between_members_as_percent_of_their_mean_size": 16.7}}}, {"quantity": "the threshold at 0 K of dissociative ionisation, in eV", "methods_and_checks": ["A threshold is the least energy that an electron has to bring for the parts at rest, with no barrier or resonance calculated, and a negative one means that the step gives out energy. Single points in PySCF, in a triple-zeta basis with diffuse functions (quadruple zeta for CCSD(T)), on ωB97X-D3(BJ) structures, with a shared spin–orbit shift and, unless the value is vertical, zero-point energy. A member may never have been made. Each ion has the lowest form that any start reached. Other isomers weren't searched for, and may lie lower. The check that follows covers only the members that are marked as within it. On 16 measured thresholds of dissociative ionisation (of halomethanes, three hydrides and three carbonyls), ωB97M-V is off by a mean of 0.25 eV (2.1%), which passes the limit of 3% that was set beforehand, as do its trends."], "members": [{"member": "e⁻ + CCl2 → CCl⁺ + Cl + 2 e⁻", "note": "It's within the check.", "ωB97M-V": 12.14, "PBE0-D3(BJ)": 12.43, "r²SCAN-D4": 12.45, "B2GP-PLYP-D3(BJ)": 12.1, "CCSD(T)": 12.05}, {"member": "e⁻ + CCl2I → CClI⁺ + Cl + 2 e⁻", "ωB97M-V": 11.63, "PBE0-D3(BJ)": 11.64, "r²SCAN-D4": 11.52, "B2GP-PLYP-D3(BJ)": 11.46, "CCSD(T)": 11.5}, {"member": "e⁻ + CCl2I2 → CClI2⁺ + Cl + 2 e⁻", "note": "It's within the check.", "ωB97M-V": 10.52, "PBE0-D3(BJ)": 10.38, "r²SCAN-D4": 10.23, "B2GP-PLYP-D3(BJ)": 10.31, "CCSD(T)": 10.42}], "agreement": {"margin": 0.05, "all methods": {"on_each_member's_sign": {"agree": 3, "disagree": 0}, "on_each_pair's_order": {"agree": 3, "disagree": 0}}, "PBE0-D3(BJ) against ωB97M-V": {"on_each_member's_sign": {"agree": 3, "disagree": 0}, "on_each_pair's_order": {"agree": 3, "disagree": 0}, "mean_difference": 0.0533, "mean_absolute_difference_as_percent_of_the_mean_size": 1.3, "mean_absolute_difference_in_changes_between_members_as_percent_of_their_mean_size": 26.5}, "r²SCAN-D4 against ωB97M-V": {"on_each_member's_sign": {"agree": 3, "disagree": 0}, "on_each_pair's_order": {"agree": 3, "disagree": 0}, "mean_difference": -0.03, "mean_absolute_difference_as_percent_of_the_mean_size": 2.1, "mean_absolute_difference_in_changes_between_members_as_percent_of_their_mean_size": 37.0}, "B2GP-PLYP-D3(BJ) against ωB97M-V": {"on_each_member's_sign": {"agree": 3, "disagree": 0}, "on_each_pair's_order": {"agree": 3, "disagree": 0}, "mean_difference": -0.14, "mean_absolute_difference_as_percent_of_the_mean_size": 1.2, "mean_absolute_difference_in_changes_between_members_as_percent_of_their_mean_size": 10.5}, "CCSD(T) against ωB97M-V": {"on_each_member's_sign": {"agree": 3, "disagree": 0}, "on_each_pair's_order": {"agree": 3, "disagree": 0}, "mean_difference": -0.107, "mean_absolute_difference_as_percent_of_the_mean_size": 0.9, "mean_absolute_difference_in_changes_between_members_as_percent_of_their_mean_size": 2.5}}}, {"quantity": "the threshold at 0 K of dissociative attachment, with the electron on what remains, in eV", "methods_and_checks": ["A threshold is the least energy that an electron has to bring for the parts at rest, with no barrier or resonance calculated, and a negative one means that the step gives out energy. Single points in PySCF, in a triple-zeta basis with diffuse functions (quadruple zeta for CCSD(T)), on ωB97X-D3(BJ) structures, with a shared spin–orbit shift and, unless the value is vertical, zero-point energy. A member may never have been made. Each ion has the lowest form that any start reached. Other isomers weren't searched for, and may lie lower. Thresholds of attachment aren't checked against measurements."], "members": [{"member": "e⁻ + CCl2 → CCl⁻ + Cl", "ωB97M-V": 2.19, "PBE0-D3(BJ)": 2.08, "r²SCAN-D4": 1.99, "B2GP-PLYP-D3(BJ)": 2.03, "CCSD(T)": 2.1}, {"member": "e⁻ + CCl2I → CClI⁻ + Cl", "ωB97M-V": 1.11, "PBE0-D3(BJ)": 1.17, "r²SCAN-D4": 1.03, "B2GP-PLYP-D3(BJ)": 1.06, "CCSD(T)": 0.97}, {"member": "e⁻ + CCl2I2 → CClI2⁻ + Cl", "ωB97M-V": 0.6, "PBE0-D3(BJ)": 0.55, "r²SCAN-D4": 0.36, "B2GP-PLYP-D3(BJ)": 0.53, "CCSD(T)": 0.45}], "agreement": {"margin": 0.05, "all methods": {"on_each_member's_sign": {"agree": 3, "disagree": 0}, "on_each_pair's_order": {"agree": 3, "disagree": 0}}, "PBE0-D3(BJ) against ωB97M-V": {"on_each_member's_sign": {"agree": 3, "disagree": 0}, "on_each_pair's_order": {"agree": 3, "disagree": 0}, "mean_difference": -0.0333, "mean_absolute_difference_as_percent_of_the_mean_size": 5.6, "mean_absolute_difference_in_changes_between_members_as_percent_of_their_mean_size": 10.7}, "r²SCAN-D4 against ωB97M-V": {"on_each_member's_sign": {"agree": 3, "disagree": 0}, "on_each_pair's_order": {"agree": 3, "disagree": 0}, "mean_difference": -0.173, "mean_absolute_difference_as_percent_of_the_mean_size": 13.3, "mean_absolute_difference_in_changes_between_members_as_percent_of_their_mean_size": 10.1}, "B2GP-PLYP-D3(BJ) against ωB97M-V": {"on_each_member's_sign": {"agree": 3, "disagree": 0}, "on_each_pair's_order": {"agree": 3, "disagree": 0}, "mean_difference": -0.0933, "mean_absolute_difference_as_percent_of_the_mean_size": 7.2, "mean_absolute_difference_in_changes_between_members_as_percent_of_their_mean_size": 6.9}, "CCSD(T) against ωB97M-V": {"on_each_member's_sign": {"agree": 3, "disagree": 0}, "on_each_pair's_order": {"agree": 3, "disagree": 0}, "mean_difference": -0.127, "mean_absolute_difference_as_percent_of_the_mean_size": 9.7, "mean_absolute_difference_in_changes_between_members_as_percent_of_their_mean_size": 3.8}}}]}